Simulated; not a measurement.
{"formula": "SrRuGa6", "space_group": "P4/mmm", "property": "electric field gradients and quadrupole couplings", "method": {"name": "r²SCAN", "program": "dft", "known_error": "In our tests on 74 crystals, 83 quadrupole couplings of various elements lay typically 10% from the measured ones, and within 25% four times in five, though small ones can be far off."}, "notes": ["The gradients are for atoms at rest. Vzz is the tensor's principal value of largest size. A coupling is the size of eQVzz/h, for the isotope's tabulated quadrupole moment Q (Stone, IAEA, INDC(NDS)-0833, 2021). A site's number counts its element's sites in the structure's order."], "caution": "Some of these results are doubtful; see the notes after them.", "values": {"sites": {"Sr": {"Vzz_1e21_V_per_m2": 4.08, "asymmetry": 0.0, "isotope": "87Sr", "quadrupole_coupling_size_MHz": 30.1, "highest_NQR_line_MHz": 5.02}, "Ru": {"Vzz_1e21_V_per_m2": 1.14, "asymmetry": 0.0, "isotope": "101Ru", "quadrupole_coupling_size_MHz": 12.7, "highest_NQR_line_MHz": 3.8}, "Ga1": {"Vzz_1e21_V_per_m2": -2.24, "asymmetry": 0.0, "Vzz_axis": "along c (towards a neighbouring Ga)", "isotope": "69Ga", "quadrupole_coupling_size_MHz": 9.24, "highest_NQR_line_MHz": 4.62}, "Ga2": {"Vzz_1e21_V_per_m2": 7.58, "asymmetry": 0.35, "Vzz_axis": "at right angles to c", "isotope": "69Ga", "quadrupole_coupling_size_MHz": 31.4, "highest_NQR_line_MHz": 16.0}}}, "structure": {"cell": {"a": 4.302, "c": 8.313}, "sites": [["Sr", "1a", 0, 0, 0], ["Ru", "1b", 0, 0, 0.5], ["Ga", "2h", 0.5, 0.5, 0.1483], ["Ga", "4i", 0, 0.5, 0.3366]], "relaxed_in": "r²SCAN", "starting_structure": "a calculated one from the Alexandria database"}, "ground_state": {"method": "r²SCAN", "program": "dft", "energy_above_hull_meV_per_atom": 116, "magnetic_order": "none"}, "notes_on_the_results": {"notes": ["By Löwdin's projections, Ga1's p orbital along the axis of Vzz holds 0.74 electrons, and the two across it 0.73 each on average; Ga2's p orbital along the axis of Vzz holds 0.55 electrons, and the two across it 0.69 each on average. These counts move charge from anions to cations, so they compare only between sites with like neighbours, and to about 0.03 electron. In our tests an imbalance of under 0.2 electron followed the gradient poorly.", "At Sr and Ru, a coarser mesh of k-points may change the gradient by up to a quarter, or by 0.04 × 10²¹ V/m² where it is small."]}, "run_times": {"this_property": ["r²SCAN single point with electric field gradients (8 atoms, 2,560 k-points): 19 s on 16 vCPUs (Intel Xeon).", "r²SCAN single point with electric field gradients (8 atoms, 1,210 k-points): 28 s on 4 vCPUs (Intel Xeon).", "r²SCAN single point (8 atoms, 576 k-points): 24 s on 4 vCPUs (Intel Xeon).", "Together these used 8.5 vCPU-minutes."]}}